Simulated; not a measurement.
{"formula": "SrSnSe2", "space_group": "P2_1/c", "property": "electric field gradients and quadrupole couplings", "method": {"name": "r²SCAN+rVV10", "program": "dft", "known_error": "In our tests on 74 crystals, 83 quadrupole couplings of various elements lay typically 10% from the measured ones, and within 25% four times in five, though small ones can be far off."}, "notes": ["The gradients are for atoms at rest. Vzz is the tensor's principal value of largest size. A coupling is the size of eQVzz/h, for the isotope's tabulated quadrupole moment Q (Stone, IAEA, INDC(NDS)-0833, 2021). A site's number counts its element's sites in the structure's order.", "Spin–orbit coupling is left out, which can move the gradients at and beside Sn. In our tests it moved some heavy elements' by next to nothing, and Bi's in Bi₂Se₃ by over half.", "The remaining notes are on the crystal's structure and ground state.", "The gap in r²SCAN+rVV10 is typically 20 to 30% too narrow, by our tests."], "structure": {"cell": {"a": 6.181, "b": 12.275, "c": 6.206, "beta": 94.65}, "sites": [["Sr", "4e", 0.0344, 0.1242, 0.2638], ["Sn", "4e", 0.4795, 0.63, 0.7103], ["Se", "4e", 0.0774, 0.1235, 0.7674], ["Se", "4e", 0.462, 0.6478, 0.1529]], "relaxed_in": "r²SCAN+rVV10", "starting_structure": "a guess, made by putting other elements into a known structure and scaling its cell"}, "values": {"sites": {"Sr": {"Vzz_1e21_V_per_m2": 3.1, "asymmetry": 0.29, "Vzz_axis": "at 61° to its shortest bond (to Se)", "isotope": "87Sr", "quadrupole_coupling_size_MHz": 22.8, "highest_NQR_line_MHz": 3.78}, "Sn": {"Vzz_1e21_V_per_m2": -10.9, "asymmetry": 0.23}, "Se1": {"Vzz_1e21_V_per_m2": 17.5, "asymmetry": 0.06}, "Se2": {"Vzz_1e21_V_per_m2": -17.5, "asymmetry": 0.45}}}, "ground_state": {"method": "r²SCAN+rVV10", "program": "dft", "energy_above_hull_meV_per_atom": 9, "magnetic_order": "none"}, "run_times": {"this_property": ["r²SCAN+rVV10 single point with electric field gradients (16 atoms, 84 k-points): 15 s on 16 vCPUs (AMD EPYC)."]}}